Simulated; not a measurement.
{"formula": "Mo3Se4S2", "space_group": "P3m1", "property": "point defect", "of": {"defect": "S vacancy", "site": ["S", "1b", "1/3", "2/3", 0.2729]}, "method": {"name": "HSE06 supercell at one k-point, with the atoms held where r²SCAN+rVV10 left them after a search in PBEsol, and corrected for its size", "program": "VASP 6.6.1, with our DFT code for the band gap and the permittivities, and pydefect 0.10.1 for the correction", "known_error": "Seven anion vacancies' levels were 0.5 eV from measured ones on average."}, "notes": ["Charges from +2 to −2 were calculated, in a supercell of 81 atoms whose images lie 9.8 Å apart. There, at one mean-value k-point, away from Γ, VASP relaxed ten defect structures with PBEsol, and then, with r²SCAN+rVV10, the best at each charge that the defect held. A relaxation stops, often at its first step in the second functional, once it is predicted to gain under 4 meV more in the first or 8 meV in the second, and that gain is counted. One that runs out of steps may have up to 50 meV left. The size correction (after Kumagai and Oba) uses a static permittivity taken as 5.6 to 15.5 by axis. In our DFT code's perturbation theory with r²SCAN a polar vibration is too near zero in frequency to fix the permittivity, and that vibration is taken as real and very soft. Of two sites it is on the one that is lowest at a charge of +2, by 0.01 eV in PBEsol. Its other charges were started only there, and on another site its levels may differ."], "caution": "The crystal's structure or ground state is in some doubt; see the notes after the results.", "structure": {"cell": {"a": 3.258, "c": 19.924}, "sites": [["Mo", "1a", 0, 0, 0], ["Mo", "1a", 0, 0, 0.3496], ["Mo", "1b", "1/3", "2/3", 0.6691], ["Se", "1a", 0, 0, 0.5852], ["Se", "1a", 0, 0, 0.7532], ["Se", "1b", "1/3", "2/3", 0.084], ["Se", "1b", "1/3", "2/3", 0.916], ["S", "1b", "1/3", "2/3", 0.2729], ["S", "1b", "1/3", "2/3", 0.4265]], "relaxed_in": "r²SCAN+rVV10", "starting_structure": "a calculated one from the Alexandria database"}, "values": {"host_band_gap_eV": 0.86, "stable_charges": [0, -1], "transition_levels": [{"charges": "0/-1", "above_valence_band_eV": 0.59, "below_conduction_band_eV": 0.27}]}, "ground_state": {"method": "r²SCAN+rVV10", "program": "our DFT code", "energy_above_hull_meV_per_atom": 20, "magnetic_order": "none"}, "notes_on_the_results": {"notes": ["VASP then ran HSE06 on two of the defect's structures and on the perfect cell, with the atoms held. Those are the states that were stable in r²SCAN or might become so, and the hybrid hasn't tested any other charge. The valence-band top is the perfect cell's highest level, moved by r²SCAN's step from its k-point to the true top, and the gap of 0.9 eV is HSE06's by our DFT code.", "As the Fermi level rises through the gap, the defect's charge goes from 0 to −1. (0/−1) lies 0.59 eV above the valence-band top and 0.27 eV below the conduction-band bottom. No positive state was found to be stable in the gap.", "Counting from the valence-band top, the study from r²SCAN+rVV10's energies, in the same gap, has (0/−1) at 0.71 eV.", "At a charge of 0, its 3 nearest Mo (at first 2.42 Å away) move by under 0.05 Å on average. At a charge of −1, with one unpaired electron and 84% of the atoms' spin on three Mo, its 3 nearest Mo (at first 2.42 Å away) move by under 0.05 Å on average.", "The remaining notes are on the crystal's structure and ground state.", "The crystal lies 20 meV per atom above another structure of this formula, one from our own calculations in space group Cmcm.", "At its size, the gap in r²SCAN+rVV10 is typically 20 to 40% too narrow, by our tests, and can be under half the real one."]}, "run_times": {"this_property": ["Our DFT code, r²SCAN single point, 2 runs (9 atoms): 12 s (98 k-points) and 15 s (288 k-points) on 4 vCPUs (AMD EPYC).", "Our DFT code, r²SCAN single point with band energies, 3 runs (9 atoms, 144 k-points): from 11 s (bands at 9 k-points) to 27 s (bands at 105 k-points) on 4 vCPUs (AMD EPYC), summing to 55 s.", "Our DFT code, HSE06 single point with band energies (9 atoms, 144 k-points, bands at 2 k-points): 2.6 min on 16 vCPUs (Intel Xeon).", "Our DFT code, HSE06 single point (9 atoms, 144 k-points): 35 s on 16 vCPUs (AMD EPYC).", "Our DFT code, r²SCAN single point with band energies (9 atoms, 144 k-points, bands at 4 k-points): 8 s on 4 vCPUs (Intel Xeon).", "Our DFT code, r²SCAN DFPT Γ-point phonons, permittivity and Born charges with their ground state (9 atoms, 288 k-points, further k-points of its own for the field's response): 38 s on 16 vCPUs (AMD EPYC).", "pydefect, finite-size charge corrections, 11 runs: 2 to 4 s each on 4 vCPUs, summing to 34 s.", "Its runs, timed or not, include those on the perfect crystal, and the semilocal search for the defect's structures."]}}